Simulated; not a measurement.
{"formula": "CaF2", "space_group": "Fm-3m", "property": "the optical frequencies, with the atoms that move in each", "method": {"name": "lattice dynamics at Γ, starting from the crystal as relaxed in rVV10", "program": "VASP 6.6.1", "run_in": "rVV10", "as_run": ["VASP calculated the vibrations at Γ from displacements in rVV10, for the relaxed crystal."], "in_general": "The harmonic frequencies at the zone centre of the primitive cell are calculated in the ground state's own method and magnetic order, for a metal or an insulator. They leave out the longitudinal shift, anharmonicity and the rest of the zone, so they can't show that a crystal is stable. Against 15 or more crystals' measurements, r²SCAN's and HSE06's highest frequency was typically 2 or 3% off, more if soft. Our DFT code gives the force constants, or VASP the forces on displaced atoms, from which our own scripts take them. The scripts impose the crystal's symmetry and the acoustic sum rule, and find the modes."}, "notes": ["VASP calculated the vibrations at Γ from displacements in rVV10, for the relaxed crystal."], "values": {"lowest_optical_vibration_at_Γ_in_cm⁻¹": 257, "highest_vibration_at_Γ_without_the_longitudinal_shift_in_cm⁻¹": 323}, "structure": {"cell": {"a": 5.47}, "sites": [["Ca", "4a", 0, 0, 0], ["F", "8c", 0.25, 0.25, 0.25]], "relaxed_in": "rVV10", "starting_structure": "a measured one from the Crystallography Open Database"}, "notes_on_the_results": {"notes": ["Optical vibrations at Γ in cm⁻¹, each with the element that has the largest share of its kinetic energy: 257 (×3, 51% F), 323 (×3, 100% F). In a polar crystal these are the transverse frequencies.", "Each element's frequency in cm⁻¹, if one of its atoms moved in every primitive cell, all in step, with the other atoms held, as a root mean square over sites and directions: Ca 179 and F 263. That leaves out the forces between an atom and its own copies, the nearest 3.9 Å away, so an atom that moved alone could be far faster. The root mean square of all the frequencies at Γ, with the three acoustic ones as zero, is 238 cm⁻¹."]}, "run_times": {"this_calculation": ["VASP, rVV10 forces in one displaced cell for Γ phonons, 2 runs (3 atoms, 6×6×6 k-mesh): 22 to 79 s each on 16 vCPUs."]}}